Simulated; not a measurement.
{"series": "Ag on B's site in different crystals", "what_changes": "the host, in order of its band gap", "about": "These values are gathered from the members' own records, and the series may have further members that aren't given here. A pair of members is compared in the methods that have both. The methods disagree on it if two put it in opposite orders, each by more than any stated margin, and it's otherwise too close to tell if one is within that margin. Signs are counted likewise. A percentage is null where the mean size is within the margin. Agreement between methods doesn't show that they're right.", "quantities": [{"quantity": "the donor level, at which it stops being positive, in eV below the conduction-band bottom", "methods_and_checks": ["Each member is one guest atom in a supercell at one k-point, corrected for the cell's size, and usually by a larger cell in r²SCAN, which in narrow gaps has four. With VASP its structures were searched for in PBEsol and relaxed in r²SCAN, with rVV10 where that is named. The hybrids HSE06 and DD-RSH-CAM, in our DFT code, start mainly from those and from each other's, and r²SCAN's levels are set against HSE06's band edges, so the three aren't independent. Spin–orbit coupling is left out. Where an element has several sites, members may be on different ones. A value that isn't settled is left out, and the members' own records have further doubts. On 104 measured levels r²SCAN was 14% of the gap off on average, which passed our mark. It missed on 3d metals on a site and in Ge. On 105 measured levels HSE06 was 13% of the gap off on average, which passed our mark. It missed on 3d metals on a site, on interstitials and in Ge. On 98 measured levels DD-RSH-CAM was 16% of the gap off on average, which passed our mark. It missed on 3d metals on a site, on interstitials, in Ge, on single acceptors, on interstitial hydrogen and on 3d metals. The tests of the method as it's run here weren't blind: the calculation, and our rules for which values count, were refined after results on those cases had been seen, though nothing was fitted to them. In earlier blind tests against measurement, all three passed our mark on hydrogen and missed it on single donors, and r²SCAN passed it on 3d metals and missed it on single acceptors. A level in the gap is never negative, so the tally of signs says nothing here."], "members": [{"member": "BAs (F-43m)", "note": "It isn't settled in r²SCAN.", "HSE06": 1.48, "DD-RSH-CAM": 1.37}, {"member": "BP (F-43m)", "r²SCAN": 1.28, "HSE06": 1.43, "DD-RSH-CAM": 1.34}, {"member": "Al7BN8 (Cm)", "r²SCAN": 4.25, "HSE06": 4.49, "DD-RSH-CAM": 4.69}, {"member": "BN (P6_3/mmc)", "note": "None is counted, though there may be one, in r²SCAN+rVV10. It isn't settled in HSE06 and DD-RSH-CAM."}, {"member": "BN (F-43m)", "note": "None is counted, though there may be one, in r²SCAN. It isn't settled in HSE06 and DD-RSH-CAM. At a charge of +2 the larger supercell gave no usable energy for its lowest state."}], "agreement": {"margin": 0.05, "all methods": {"on_each_member's_sign": {"agree": 3, "disagree": 0}, "on_each_pair's_order": {"agree": 2, "disagree": 0, "too_close_to_tell": 1}}, "DD-RSH-CAM against HSE06": {"on_each_member's_sign": {"agree": 3, "disagree": 0}, "on_each_pair's_order": {"agree": 2, "disagree": 0, "too_close_to_tell": 1}, "mean_difference": 0.0, "mean_absolute_difference_as_percent_of_the_mean_size": 5.4, "mean_absolute_difference_in_changes_between_members_as_percent_of_their_mean_size": 10.1}, "r²SCAN against HSE06": {"on_each_member's_sign": {"agree": 2, "disagree": 0}, "on_each_pair's_order": {"agree": 1, "disagree": 0}, "mean_difference": -0.195, "mean_absolute_difference_as_percent_of_the_mean_size": 6.6, "mean_absolute_difference_in_changes_between_members_as_percent_of_their_mean_size": 2.9}}}, {"quantity": "the acceptor level, at which it turns negative, in eV above the valence-band top", "methods_and_checks": ["Each member is one guest atom in a supercell at one k-point, corrected for the cell's size, and usually by a larger cell in r²SCAN, which in narrow gaps has four. With VASP its structures were searched for in PBEsol and relaxed in r²SCAN, with rVV10 where that is named. The hybrids HSE06 and DD-RSH-CAM, in our DFT code, start mainly from those and from each other's, and r²SCAN's levels are set against HSE06's band edges, so the three aren't independent. Spin–orbit coupling is left out. Where an element has several sites, members may be on different ones. A value that isn't settled is left out, and the members' own records have further doubts. On 104 measured levels r²SCAN was 14% of the gap off on average, which passed our mark. It missed on 3d metals on a site and in Ge. On 105 measured levels HSE06 was 13% of the gap off on average, which passed our mark. It missed on 3d metals on a site, on interstitials and in Ge. On 98 measured levels DD-RSH-CAM was 16% of the gap off on average, which passed our mark. It missed on 3d metals on a site, on interstitials, in Ge, on single acceptors, on interstitial hydrogen and on 3d metals. The tests of the method as it's run here weren't blind: the calculation, and our rules for which values count, were refined after results on those cases had been seen, though nothing was fitted to them. In earlier blind tests against measurement, all three passed our mark on hydrogen and missed it on single donors, and r²SCAN passed it on 3d metals and missed it on single acceptors. A level in the gap is never negative, so the tally of signs says nothing here."], "members": [{"member": "BAs (F-43m)", "r²SCAN": 0.95, "HSE06": 0.83, "DD-RSH-CAM": 0.89}, {"member": "BP (F-43m)", "r²SCAN": 1.23, "HSE06": 1.06, "DD-RSH-CAM": 1.12}, {"member": "Al7BN8 (Cm)", "r²SCAN": 1.44, "HSE06": 1.11, "DD-RSH-CAM": 1.66}], "agreement": {"margin": 0.05, "all methods": {"on_each_member's_sign": {"agree": 3, "disagree": 0}, "on_each_pair's_order": {"agree": 2, "disagree": 0, "too_close_to_tell": 1}}, "HSE06 against r²SCAN": {"on_each_member's_sign": {"agree": 3, "disagree": 0}, "on_each_pair's_order": {"agree": 2, "disagree": 0, "too_close_to_tell": 1}, "mean_difference": -0.207, "mean_absolute_difference_as_percent_of_the_mean_size": 17.1, "mean_absolute_difference_in_changes_between_members_as_percent_of_their_mean_size": 42.9}, "DD-RSH-CAM against r²SCAN": {"on_each_member's_sign": {"agree": 3, "disagree": 0}, "on_each_pair's_order": {"agree": 3, "disagree": 0}, "mean_difference": 0.0167, "mean_absolute_difference_as_percent_of_the_mean_size": 10.8, "mean_absolute_difference_in_changes_between_members_as_percent_of_their_mean_size": 67.3}}}, {"quantity": "formation energy from the elements at 0 K, with the Fermi level in mid-gap, in eV", "methods_and_checks": ["The guest comes from its element at 0 K, and any atom that it replaces returns to its own, so no compound limits their chemical potentials. The Fermi level is in the middle of HSE06's gap, and each method has its own lowest charge there. The elements have r²SCAN's structures and magnetic orders in each method, but for weak moments and moves worth under 0.05 eV, and any change that r²SCAN found in a larger supercell is added in each. Unless it's noted otherwise, the r²SCAN and rev-vdW-DF2 values are VASP's, shifted by our DFT code's difference from it on single points in r²SCAN. The HSE06 value comes from the same code and supercells as its levels, with no dispersion forces. The rev-vdW-DF2 value comes from single points in VASP on r²SCAN's structures and spins, at each charge within 0.5 eV of the lowest in r²SCAN. HSE06's and rev-vdW-DF2's formation energies haven't been checked against measurements."], "members": [{"member": "BAs (F-43m)", "note": "The charge in mid-gap is 0 in r²SCAN, −1 in HSE06, 0 in rev-vdW-DF2.", "r²SCAN": 4.2, "HSE06": 4.29, "rev-vdW-DF2": 4.04}, {"member": "BP (F-43m)", "r²SCAN": 5.66, "HSE06": 5.87, "rev-vdW-DF2": 5.4}, {"member": "Al7BN8 (Cm)", "r²SCAN": 3.46, "HSE06": 3.27, "rev-vdW-DF2": 3.53}], "agreement": {"margin": 0.1, "all methods": {"on_each_member's_sign": {"agree": 3, "disagree": 0}, "on_each_pair's_order": {"agree": 3, "disagree": 0}}, "HSE06 against r²SCAN": {"on_each_member's_sign": {"agree": 3, "disagree": 0}, "on_each_pair's_order": {"agree": 3, "disagree": 0}, "mean_difference": 0.0367, "mean_absolute_difference_as_percent_of_the_mean_size": 3.7, "mean_absolute_difference_in_changes_between_members_as_percent_of_their_mean_size": 18.2}, "rev-vdW-DF2 against r²SCAN": {"on_each_member's_sign": {"agree": 3, "disagree": 0}, "on_each_pair's_order": {"agree": 3, "disagree": 0}, "mean_difference": -0.117, "mean_absolute_difference_as_percent_of_the_mean_size": 3.7, "mean_absolute_difference_in_changes_between_members_as_percent_of_their_mean_size": 15.0}}}]}